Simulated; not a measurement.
{"formula": "Cs2KMnF6", "space_group": "Fm-3m", "property": "relaxed structure and ground state", "method": {"name": "revPBE", "program": "dft", "in_general": "The crystal is relaxed with density functional theory in a plane-wave PAW code, using revPBE, a GGA functional, with spin. DFT starts from a learned potential's guess (PET-MAD or PET-OMat) where that lies near the starting structure, and from the starting structure too where the guess goes far. A few collinear magnetic orders are tried wherever a moment survives, and the relaxation keeps the starting symmetry unless such an order lowers it. All this is at 0 K, for perfectly ordered crystals, without zero-point energy, spin–orbit coupling, a Hubbard U or long-range dispersion forces."}, "caution": "Some of these results are doubtful; see the notes after them.", "values": {"volume_Å3_per_atom": 20.9, "density_g_per_cm3": 3.76, "formation_energy_eV_per_atom": -2.624, "band_gap_eV": 0.45, "least_direct_gap_eV": 0.5, "magnetic_order": "ferromagnetic", "net_spin_moment_μB_per_formula_unit": 4.0, "largest_atomic_spin_moment_μB": 3.21}, "structure": {"cell": {"a": 9.421}, "sites": [["Cs", "8c", 0.25, 0.25, 0.25], ["K", "4a", 0, 0, 0], ["Mn", "4b", 0.5, 0.5, 0.5], ["F", "24e", 0.2885, 0, 0]], "relaxed_in": "revPBE", "starting_structure": "a calculated one from the Materials Project", "before_relaxation": {"space_group": "Fm-3m", "cell": {"a": 9.218}, "sites": [["Cs", "8c", 0.25, 0.25, 0.25], ["K", "4a", 0, 0, 0], ["Mn", "4b", 0.5, 0.5, 0.5], ["F", "24e", 0.2842, 0, 0]]}}, "notes_on_the_results": {"notes": ["Relaxed Cs₂KMnF₆: space group Fm-3m, 10 atoms in the primitive cell, 20.90 Å³ per atom, 3.76 g/cm³", "Neighbours: Cs has 12 F at 3.35 Å [distorted CsF₁₂ cuboctahedron]. K has 6 F at 2.72 Å [KF₆ octahedron]. Mn has 6 F at 1.99 Å [MnF₆ octahedron]. F has 1 Mn at 1.99 Å, 1 K at 2.72 Å and 4 Cs at 3.35 Å.", "Formation energy: −2.624 eV per atom, from bcc Cs (space group Im-3m), bcc K (space group Im-3m), α-Mn (space group I-43m, taken as ferrimagnetic, unlike the real metal) and F₂ molecules.", "Magnetism: undecided, since the lowest states are too close to rank with confidence. One has opposed spins and no net moment, and the results here are for another, which is ferromagnetic, with a net moment of 4.00 μB per formula unit (μ₀M = 0.223 T). The moments within atomic spheres, whose radii are about 0.4 of each atom's shortest bond and so grow with it, are Mn 3.21; F 0.05 and 0.01 μB.", "This is the lowest state found from ten collinear starts. On one structure close to the final one, rougher runs with fewer k-points give the states these energies in meV per Mn, by the share of Mn–Mn pairs that are opposed: half at 6.63 Å, 0.0; parallel, 0; all at 6.63 Å, +0.2. With each relaxed and with the full k-points, the best other state lies within 0.1 meV per Mn of it. In the rougher runs, an opposed order at +0.2 meV per Mn has a gap in revPBE that is 0.05 eV wider than parallel spins'.", "The starting symmetry leaves electrons in a partly filled degenerate level, so strains that split it were tried too, and led to this state.", "Parallel spins gain 136 meV per Mn on leaving the crystal's symmetry, under which the electrons share a degenerate level's orbitals equally. That comes from filling some of those orbitals rather than others, together with the distortion, and mostly from the filling if the atoms hardly move.", "That distortion strains the crystal by up to 2.2% and shifts atoms by up to 0.08 Å, which is averaged out in the structure above. Before that averaging, Mn has 6 F (2 at 1.87 and 4 at 2.06 Å).", "Band gap (revPBE): 0.45 eV, indirect, from L to X. Both edges belong to the majority spin. The least direct gap within one spin is 0.50 eV, at X."]}, "run_times": {"this_calculation": ["The learned potential PET-OMat, first guess at the structure, which DFT may not use (10 atoms): 10 s on 4 vCPUs (Intel Xeon).", "revPBE single point, 17 runs (spin-polarised): from 3 s (10 atoms, 4×4×4 k-mesh) to 9 s (20 atoms, 32 k-points, light settings) on 4 vCPUs, summing to 96 s.", "revPBE single point (20 atoms, 108 k-points, spin-polarised): 7 s on 16 vCPUs (AMD EPYC).", "revPBE relaxation (10 atoms, 6×6×6 k-mesh, spin-polarised, 6 steps): 8 s on 4 vCPUs (AMD EPYC).", "revPBE relaxation (10 atoms, 192 k-points, spin-polarised, 10 steps): 10 s on 16 vCPUs (AMD EPYC).", "revPBE single point with band energies, 2 runs (10 atoms, 192 k-points, spin-polarised): 7 s (bands at 8 k-points) and 11 s (bands at 60 k-points) on 4 vCPUs (AMD EPYC).", "Together these used 13 vCPU-minutes."]}}